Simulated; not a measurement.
{"property": "capture of carriers at a defect's level", "host": "monoclinic HfO₂", "formula": "HfO2", "space_group": "P2_1/c", "defect": "C on a site of O next to F on a site of O", "symbol": "C_O–F_O", "level": "(+2/+1)", "lies_on": "site 2 of O's 2 kinds (3 Hf at a mean 2.08 Å in the crystal) and site 2 of O's 2 kinds (3 Hf at a mean 2.08 Å in the crystal)", "method": "Every value is calculated by DFT, and not measured, in our plane-wave PAW DFT code. Each is under its method's name: the screened hybrid HSE06; DD-r²SCAN, which is r²SCAN with a share of 1/ε∞ = 0.22 of unscreened exact exchange; the middle-range hybrid HISS; or plain r²SCAN, whose gap is too narrow. The cell has 144 sites, on r²SCAN's lattice, with one mean-value k-point and smooth cutoffs centred on 510 eV (HSE06 and HISS) and 570 eV (DD-r²SCAN and r²SCAN). Each charge's start came from a search of many sites, shapes and spins in r²SCAN and HSE06, on an earlier build. HSE06 relaxed those starts. To find two states that a downhill path joins, one charge's structure is then given the other charge and relaxed. Each method relaxed both states at those spins, and followed each along the line through the minima, with closed shells kept unpolarised. Lower electronic states were searched for at both minima's structures, and not at the other points. The points take a looser SCF tolerance than the default, which moved a test's energy by under 0.2 meV. Where the carrier leaves its orbital on the defect, the difference of the two curves is extended as a straight line. Levels have Kumagai and Oba's correction (Phys. Rev. B 89, 195205), and count from that method's own band edges. The ions beyond the cell are added, as a second vibration that a point charge displaces, to the relaxation energies, Huang–Rhys factors, light, barriers and cross-sections. Cross-sections follow Alkauskas, Yan and Van de Walle (Phys. Rev. B 90, 075202), on each method's anharmonic curves. All take HSE06's electron–phonon coupling with the bands within 26 meV of the edge, uncorrected for the cell's charge, and a point charge's Sommerfeld factor at HSE06's harmonic mean mass. That analysis is by our own code. There is no spin–orbit coupling, dispersion term, vibrational entropy or narrowing of the gap by vibrations.", "lab_check": {"result": "This kind missed most of the marks that were set before it was compared with measurements. Only its levels passed. The figures are HSE06's, mostly for Si, Ge and GaN, and no gate oxide or silicon nitride was checked.", "levels": "Passed in HSE06 and DD-r²SCAN, and missed in the other two. 55 of 57 were found, and missed by 0.13 eV on average (10% of the gap), and by up to 0.67. DD-r²SCAN's missed by 0.13, HISS's by 0.18 and r²SCAN's by 0.28. Differences within a host missed by 0.14 eV, which is 90% of their mean size, though those over 0.2 eV had the right sign in 93% of pairs. The only three in oxides (Ga₂O₃ and ZnO) were all about 0.4 eV too shallow (34 to 71% of their depth). HSE06's gaps of GaN and AlN are 8% too narrow, and the other hybrids' 5 to 16% too wide. Oxides' gaps may be further off.", "relaxation_energies": "Missed. 20 were too large by 0.17 eV on average (53% of the measured mean), as an offset and not a factor, and the other hybrids' were larger still. In GaN about 0.07 eV of that comes from how the measured ones are defined. Changes within a host were good to 28%, and those over 0.1 eV had the right sign in 96% of pairs. Ten phonon energies were 37% too low, largely as they leave out the ions beyond the cell.", "light": "Missed. All 16 energies were too low, by 0.45 eV on average (17%; DD-r²SCAN's missed by 12% and HISS's by 11%) and by up to 1.3 in ZnO, though changes over 0.2 eV within a host all had the right sign. Ten widths in GaN were within 11% on average, but their order was unreliable.", "cross_sections": "Missed badly. 30 of 44 got a value. The 16 that release under three times their relaxation energy were off by a median factor of 10, and by up to 10⁵. The other 14 were off by a median factor of about 6,000, and by up to 10¹⁰ or more, nearly all too low, as were all 7 at attractive centres.", "barriers": "Missed. The cross-sections' own had a value for only 11, which missed by 0.02 eV on average, or as much as their size. Of the 16 classical barriers on the curves, 8 were under 0.1 eV, and the rest were 0.12 to 2.3 eV. So a high barrier or a small cross-section here doesn't show that the real capture is slow."}, "known_error": "A random sample, of 69 levels of 25 defects, was repeated in HSE06 in a cell about twice as large, at one k-point. In gaps over 2 eV the levels moved by 0.3% of the gap on average, the relaxation energies by 1.5% of their mean and the barriers by 5% of theirs. In narrower gaps those were 1.3%, 7% and 27%, the last mostly in a few cases. Cross-sections typically moved under twofold, but at worst by over 10⁵ (in Ge). By the later, fuller set of those repeats, about one in nine distances between the minima, and one in seven Huang–Rhys factors, moved by 10% or more. Searching 26 crossings in all coordinates changed their barriers by about 20% of their mean, and lowered 5 by over 0.1 eV. In a small cell, VASP's HSE06 repeated 172 sums of the two relaxation energies to 0.3% of their mean in the wider gaps, and to 0.5% in the narrower. In one more it ended in another electronic state, and was 55% higher. A barrier that rests on an extended curve is rough. Searching 61 defects again, with three times the random moves, found a lower state at 7 of their 183 stable charges (4%).", "definitions": "Q is the mass-weighted distance along the straight line from the higher charge's minimum (x = 0) to the lower's (x = 1). A charge's relaxation energy is its energy at the other's structure above its own minimum. Its phonon energy is from the cell's curvature along Q about that minimum, and its Huang–Rhys factor counts the phonons in its relaxation. A barrier on the curves is the least classical energy at which the two states meet, with the carrier at its band's edge. Tunnelling or a crossing off the line can make a real activation energy far lower, and a repulsive centre's field adds to it. Marcus's is (released − λ)²/4λ, for the mean relaxation energy λ, where the two are within twofold. A capture is inverted if it releases more than the final charge's relaxation energy. Light's energies are vertical ones, between the level and that band's edge. They're given where they lie in the gap and both charges keep the carrier on the defect, and don't show that it glows. A width is at half height, for a Gaussian. It takes one vibration along the line for all those in the cell, and so is narrower than they would give wherever soft and stiff ones both take part. A cross-section is for direct capture by many phonons alone, into one final structure, and is the coefficient over √(3kT/m), with the density-of-states mass. It leaves out capture through excited or hydrogen-like states, other vibrations, Auger capture and light, so a real one can be far larger. The carrier is taken to be in its band, though many oxides trap holes by themselves. A host's atom between the sites, with an empty site beside it, has sometimes just swung aside by about 1 Å, with its bonds whole. A small v is a vacancy.", "notes_with_values_in_HSE06_unless_they_name_another_method": ["In this host HSE06 traps a hole with no defect, about 0.11 eV from its band's edge. So a defect binds one only by as much as its level is deeper than that.", "Some of these results are doubtful; see the notes after them."], "band_gap_eV": {"HSE06": 5.72, "DD-r²SCAN": 6.58, "HISS": 6.58, "r²SCAN": 4.59}, "level_above_valence_band_eV": {"HSE06": 3.17, "DD-r²SCAN": 3.73, "HISS": 3.91, "r²SCAN": 2.41}, "distance_between_the_minima_u½Å": {"HSE06": 4.46, "DD-r²SCAN": 4.44, "HISS": 4.56, "r²SCAN": 4.32}, "longest_move_of_an_atom_Å": {"HSE06": 0.36, "DD-r²SCAN": 0.35, "HISS": 0.37, "r²SCAN": 0.34}, "part_of_each_relaxation_energy_from_ions_beyond_the_cell_eV": 0.28, "states": [{"charge": 2, "net_spin_μB": 1, "structure_in_HSE06": "One C lies 0.94 Å from a 3-fold site of O, with 1 O at 1.45 Å and 2 Hf at 2.18 to 2.20 Å. One F lies on a 3-fold site of O, with 3 Hf at 2.15 to 2.25 Å, 5 O at 2.48 to 2.78 Å and 1 C at 2.74 Å. Those two atoms are 2.74 Å apart.", "relaxation_energy_eV": {"HSE06": 1.44, "DD-r²SCAN": 1.49, "HISS": 1.57, "r²SCAN": 1.36}, "phonon_energy_meV": {"HSE06": 22, "DD-r²SCAN": 22, "HISS": 22, "r²SCAN": 22}, "Huang_Rhys_factor": {"HSE06": 57.0, "DD-r²SCAN": 58.0, "HISS": 61.0, "r²SCAN": 53.0}}, {"charge": 1, "net_spin_μB": 0, "structure_in_HSE06": "One C lies between the sites, with 1 O at 1.57 Å and 3 Hf at 2.19 to 2.39 Å. One F lies 0.31 Å from a 3-fold site of O, with 3 Hf at 2.15 to 2.25 Å, 5 O at 2.47 to 2.73 Å and 1 C at 2.72 Å. A 3-fold site of O is empty, 1.25 Å from the C and 3.03 Å from the F. Those two atoms are 2.72 Å apart.", "relaxation_energy_eV": {"HSE06": 1.29, "DD-r²SCAN": 1.32, "HISS": 1.36, "r²SCAN": 1.21}, "phonon_energy_meV": {"HSE06": 25, "DD-r²SCAN": 26, "HISS": 26, "r²SCAN": 25}, "Huang_Rhys_factor": {"HSE06": 43.0, "DD-r²SCAN": 44.0, "HISS": 44.0, "r²SCAN": 41.0}}], "electron_capture": {"reaction": "C_O–F_O(+2) + e⁻ → C_O–F_O(+1)", "centre": "attractive", "energy_released_eV": {"HSE06": 2.55, "DD-r²SCAN": 2.85, "HISS": 2.66, "r²SCAN": 2.18}, "Marcus's_barrier_eV": {"HSE06": 0.26, "DD-r²SCAN": 0.37, "HISS": 0.25, "r²SCAN": 0.15}, "emitted_light_eV": {"HSE06": 1.26, "DD-r²SCAN": 1.54, "HISS": 1.31, "r²SCAN": 0.97}, "its_width_at_0_K_eV": {"HSE06": 0.45, "DD-r²SCAN": 0.46, "HISS": 0.45, "r²SCAN": 0.45}, "absorbed_light_that_frees_the_carrier_eV": {"HSE06": 3.98, "DD-r²SCAN": 4.34, "HISS": 4.23, "r²SCAN": 3.54}, "doubts_on_the_cross_section": "With the coupling at C_O–F_O(+2) instead, HSE06 gives 5.1e-19 cm². An attractive centre often captures much faster through its hydrogen-like states.", "direct_multiphonon_cross_section_at_300_K_cm²": {"HSE06": 8.5e-18, "DD-r²SCAN": 7.9e-20, "HISS": 4.1e-18, "r²SCAN": 6.2e-16}, "its_range_among_the_hybrids_in_decades": 2.0, "in_HSE06": {"coupling_eV_per_u½Å": 0.028, "coupling_taken_at": "C_O–F_O(+1)", "Sommerfeld_factor_at_300_K": 21.0, "coefficient_at_300_K_cm³_per_s": 7.9e-11, "cross_section_cm²": {"150 K": 3.1e-18, "450 K": 2.9e-17}, "its_activation_energy_near_300_K_eV": 0.06}}, "hole_capture": {"reaction": "C_O–F_O(+1) + h⁺ → C_O–F_O(+2)", "centre": "repulsive", "energy_released_eV": {"HSE06": 3.17, "DD-r²SCAN": 3.73, "HISS": 3.91, "r²SCAN": 2.41}, "barrier_rests_on_an_extended_curve_in": "HSE06, DD-r²SCAN, HISS and r²SCAN", "Marcus's_barrier_eV": {"HSE06": 0.6, "DD-r²SCAN": 0.96, "HISS": 1.02, "r²SCAN": 0.24}, "emitted_light_eV": {"HSE06": 1.74, "DD-r²SCAN": 2.24, "HISS": 2.34, "r²SCAN": 1.05}, "its_width_at_0_K_eV": {"HSE06": 0.5, "DD-r²SCAN": 0.52, "HISS": 0.53, "r²SCAN": 0.49}, "absorbed_light_that_frees_the_carrier_eV": {"HSE06": 4.46, "DD-r²SCAN": 5.04, "HISS": 5.27, "r²SCAN": 3.62}, "doubts_on_the_cross_section": "The coupling along the line is very weak, as it is where symmetry forbids it, so other vibrations, or a band just past the edge, may carry the capture.", "direct_multiphonon_cross_section_at_300_K_cm²": {"HSE06": "under 1e-24", "DD-r²SCAN": "under 1e-24", "HISS": "under 1e-24", "r²SCAN": 2.4e-22}, "in_HSE06": {"coupling_eV_per_u½Å": 0.0014, "coupling_taken_at": "C_O–F_O(+2)", "Sommerfeld_factor_at_300_K": 0.0014}}, "agreement_between_methods": {"the_level_lies": {"in the gap's upper half": "HSE06, DD-r²SCAN, HISS and r²SCAN"}, "the_lower_barrier_on_the_curves_is": {"the electron's": "HSE06, DD-r²SCAN and HISS", "the hole's": "r²SCAN"}, "the_electron's_capture_is": {"inverted": "HSE06, DD-r²SCAN, HISS and r²SCAN"}, "the_hole's_capture_is": {"inverted": "HSE06, DD-r²SCAN, HISS and r²SCAN"}, "range_of_λ_among_the_hybrids_as_percent_of_its_mean": 7}, "atoms_in_HSE06": {"orbital_that_takes_the_carrier": "By Löwdin's projections at x = 0.5 and one k-point, which can make like atoms differ, it has 54% on C1 (mostly p), 9% on Hf5 (mostly d), 7% on Hf3 (mostly d), 6% on Hf2 (mostly d) and 5% on O1 (mostly p), and 1% on the half of the atoms that is furthest from the defect.", "bonds_and_near_distances_that_change_most_Å_from_+2_to_+1": ["Hf5–C1 2.938 → 2.392", "Hf6–C1 3.039 → 3.254", "O10–Hf5 2.148 → 2.307", "Hf5–O9 2.174 → 2.320", "O1–C1 1.446 → 1.565", "Hf5–O1 2.200 → 2.092"], "columns": "atom | place at x = 0, in Å from the defect's middle | move to x = 1, in Å | moments at x = 0 and 1, in μB | Bader charges likewise", "nearest_atoms": ["C1 | -0.33 -1.33 0.02 | -0.18 0.17 0.26 | 0.57 0.00 | -0.56 -1.06", "F1 | 0.33 1.33 -0.02 | 0.03 0.06 -0.04 | 0.01 0.00 | -0.81 -0.82", "O1 | -0.49 -1.97 1.31 | -0.04 -0.20 0.17 | 0.09 0.00 | -1.27 -1.22", "Hf1 | -1.58 2.30 -0.22 | 0.00 0.00 0.00 | 0.01 0.00 | 2.79 2.79", "Hf2 | -1.60 -3.08 -0.24 | 0.04 0.07 0.04 | 0.05 0.00 | 2.62 2.60", "Hf3 | 1.59 -0.44 -0.60 | -0.13 -0.05 0.06 | 0.07 0.00 | 2.68 2.66", "Hf4 | 1.01 1.85 2.03 | 0.01 0.01 0.00 | 0.00 0.00 | 2.79 2.78", "O2 | 2.49 0.67 0.99 | -0.03 -0.02 0.01 | 0.00 0.00 | -1.40 -1.40", "O4 | 0.64 0.22 -2.38 | -0.02 -0.03 0.01 | 0.00 0.00 | -1.37 -1.37", "O5 | -0.32 3.73 -0.92 | -0.01 0.02 0.01 | 0.00 0.00 | -1.35 -1.35", "O6 | 2.19 -1.88 0.77 | -0.01 -0.02 0.02 | 0.01 0.00 | -1.39 -1.39", "O8 | 2.07 3.34 0.78 | 0.00 0.01 0.00 | 0.00 0.00 | -1.41 -1.41", "Hf5 | -1.94 -0.72 2.40 | 0.11 0.01 -0.17 | 0.03 0.00 | 2.78 2.69", "Hf6 | -1.09 -0.74 -2.86 | -0.01 0.01 -0.03 | 0.01 0.00 | 2.76 2.74", "O9 | -3.47 -1.90 3.40 | 0.01 0.00 -0.02 | 0.00 0.00 | -1.41 -1.41", "O10 | -2.98 0.73 3.60 | -0.01 0.03 -0.02 | 0.00 0.00 | -1.40 -1.41"]}, "curves_in_HSE06": {"columns": "x | Q in u½Å | the cell's energy in eV above its own minimum, of C_O–F_O(+2) | of C_O–F_O(+1). Brackets mark a point that the curve leaves out, as one charge's electrons are changing their state there or before it, and a dash one that wasn't obtained.", "points": ["-1.46 | -6.52 | 2.612 | (4.773)", "-1.09 | -4.87 | 1.413 | 3.422", "-0.73 | -3.26 | 0.612 | 2.421", "-0.36 | -1.59 | 0.142 | 1.631", "0.00 | 0.00 | 0.000 | 1.005", "0.25 | 1.12 | 0.068 | 0.623", "0.50 | 2.23 | 0.276 | 0.307", "0.75 | 3.35 | 0.635 | 0.085", "1.00 | 4.46 | 1.153 | 0.000", "1.33 | 5.93 | (1.857) | 0.196", "1.56 | 6.96 | – | 0.646", "1.79 | 7.97 | – | 1.454", "1.99 | 8.89 | – | 2.664"]}, "host_crystal": {"primitive_cell_Å": ["5.1136 0.0000 -0.0068", "0.0000 5.1816 0.0000", "-0.8647 0.0000 5.2237"], "supercell_matrix": [[-1, 2, -1], [1, 2, 1], [2, -1, -1]], "nearest_image_Å": 12.4, "means_over_directions_in_r²SCAN": {"optical_permittivity": 4.55, "static_permittivity": 17.6, "mean_longitudinal_optical_phonon_meV": 83}, "masses_of_one_band_and_valley_in_HSE06": {"electron": {"density_of_states": 1.6, "harmonic_mean": 1.3}, "hole": {"density_of_states": 3.1, "harmonic_mean": 2.7}}}, "notes_on_the_results": {"notes_with_values_in_HSE06_unless_they_name_another_method": ["This C_O–F_O(+1) lies 0.23 eV above the lowest that was found at that charge, which lies on site 1 of O's 2 kinds (4 Hf at a mean 2.20 Å in the crystal) and site 2 of O's 2 kinds (3 Hf at a mean 2.08 Å in the crystal). The level between the two charges' lowest states, which needs a change of site, is at 2.94 eV from the valence band's edge.", "In C_O–F_O(+1), C has left its site.", "C_O–F_O(+1) is never the lowest charge (a negative U), by at least 0.20 eV: +2 and -1 are equal at 2.75 eV from the valence band's edge, though their lowest states and its own aren't all on one kind of site."]}, "run_times": ["HSE06 relaxation and search for lower electronic states in our DFT code, 4 runs (144 atoms): 33 to 37 s each on one H100.", "HSE06 in our DFT code: both charges' relaxations, the points of both curves, and the searches for lower electronic states (144 atoms): 285 s on one H100.", "HSE06 relaxation of the perfect supercell, and band edges in the primitive cell, in our DFT code (144 atoms): 19 s on one H200.", "HSE06 electron–phonon couplings with the band edges in our DFT code (144 atoms): 162 s on one H100.", "DD-r²SCAN in our DFT code: both charges' relaxations, the points of both curves, and the searches for lower electronic states (144 atoms): 332 s on one H100.", "DD-r²SCAN relaxation of the perfect supercell, and band edges in the primitive cell, in our DFT code (144 atoms): 26 s on one H200.", "HISS in our DFT code: both charges' relaxations, the points of both curves, and the searches for lower electronic states (144 atoms): 324 s on one H100.", "HISS relaxation of the perfect supercell, and band edges in the primitive cell, in our DFT code (144 atoms): 49 s on one H200.", "r²SCAN in our DFT code: both charges' relaxations, the points of both curves, and the searches for lower electronic states (144 atoms): 1,193 s on 32 vCPUs (Intel Xeon 6975P-C).", "r²SCAN relaxation of the perfect supercell, and band edges in the primitive cell, in our DFT code (144 atoms): 21 s on 32 vCPUs (AMD EPYC)."]}